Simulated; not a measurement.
{"formula": "Sr3Ag4In7", "space_group": "C2/m", "property": "plasma frequency and Fermi velocity", "method": {"name": "r²SCAN", "program": "The DFT code and BoltzTraP2 26.3.1", "known_error": "In our tests on 28 metals, its plasma frequencies missed the measured ones by 13% in the median and were mostly too high, most of all in the magnets Fe and FeSn, at 1.7 and 2.6 times the measured."}, "notes": ["BoltzTraP2 interpolated the bands from 3711 irreducible k-points. The sums over the Fermi surface are at 300 K, without spin–orbit coupling. The plasma frequency is Drude's, unscreened. All electrons are taken to have one mean free path λ, which isn't calculated. Correlations that make electrons heavier are left out."], "structure": {"cell": {"a": 17.43, "b": 4.725, "c": 10.601, "beta": 125.25}, "sites": [["Sr", "2a", 0, 0, 0], ["Sr", "4i", 0.307, 0, 0.3055], ["Ag", "4i", 0.1251, 0, 0.8432], ["Ag", "4i", 0.3389, 0, 0.7196], ["In", "2c", 0, 0, 0.5], ["In", "4i", 0.1519, 0, 0.4215], ["In", "4i", 0.324, 0, 0.9722], ["In", "4i", 0.4982, 0, 0.7104]], "relaxed_in": "r²SCAN", "starting_structure": "a calculated one from the Alexandria database"}, "values": {"plasma_frequency_eV": 3.8, "rms_fermi_velocity_1e5_m_per_s": 5.62, "resistivity_times_mean_free_path_1e-16_ohm_m2": 21.2, "lowest_plasma_frequency_eV": 3.13, "highest_plasma_frequency_eV": 4.54, "resistivity_times_mean_free_path_along_best_axis_1e-16_ohm_m2": 15.0, "resistivity_times_mean_free_path_along_worst_axis_1e-16_ohm_m2": 30.4}, "ground_state": {"method": "r²SCAN", "program": "dft", "energy_above_hull_meV_per_atom": 25, "magnetic_order": "none"}, "notes_on_the_results": {"notes": ["The plasma frequency is 4.54 eV along b, 3.59 at 10° from the normal to the bc plane and 3.13 at 10° from c, with a root mean square of 3.80. On their own k-mesh, these sums have 0.45 states per eV and atom at the Fermi level.", "The resistivity times λ is 15.0 × 10⁻¹⁶ Ω m² along b, 23.7 normal to the bc plane and 30.4 along c, with a harmonic mean of 21.2."]}, "run_times": {"this_property": ["r²SCAN single point with band energies, 13 runs (14 atoms, 135 k-points): from 22 s (bands at 69 k-points) to 74 s (bands at 320 k-points) on 16 vCPUs (AMD EPYC), summing to 11 min.", "BoltzTraP2, band interpolation and Boltzmann transport, 4 runs (14 atoms, 8 bands): from 3 s (69 irreducible k-points) to 11 s (1,256 irreducible k-points) on 4 vCPUs (Intel Xeon), summing to 23 s.", "BoltzTraP2, band interpolation and Boltzmann transport (14 atoms, 8 bands, 3,711 irreducible k-points): 72 s on 32 vCPUs (AMD EPYC).", "Together these used 3.7 vCPU-hours."]}}